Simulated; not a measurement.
{"formula": "V6O13", "space_group": "Fmmm", "property": "barrier to an atom's migration", "of": {"atom": "O", "mechanism": "interstitial", "path": "the easiest"}, "method": {"name": "a search for hops in the learned potential PET-OMat, which gave no path to be calculated in r²SCAN+U (U = 1 eV on V)", "program": "UPET 0.3.1 and ASE 3.30", "known_error": "For self-interstitials in our tests, plain r²SCAN was within 0.06 eV of the measured barrier in four pure metals, and 0.8 eV above it in platinum."}, "notes": ["Within one search, any second potential only recalculates the energies, with no atom moved, and its figures aren't given here.", "The remaining notes are on the crystal's structure and ground state.", "A real form can lie above another if it is made at high pressure or temperature. DFT can also misrank two forms, as r²SCAN puts rutile above anatase, and hcp Co above bcc.", "r²SCAN+U can choose the wrong magnetic order, or give one to a crystal that really has none.", "A U can give moments to a compound with one d electron that really has none, as it does the metal SrVO₃, and VO₂, whose ions really pair."], "caution": "Some of these results are doubtful; see the notes after them.", "structure": {"cell": {"a": 3.68, "b": 11.823, "c": 19.859}, "sites": [["V", "8h", 0, 0.1484, 0], ["V", "16m", 0, 0.1472, 0.1819], ["O", "4a", 0, 0, 0], ["O", "8h", 0, 0.3209, 0], ["O", "8i", 0, 0, 0.1972], ["O", "16m", 0, 0.1517, 0.0993], ["O", "16m", 0, 0.1769, 0.2983]], "relaxed_in": "r²SCAN+U (U = 1 eV on V)", "starting_structure": "a calculated one from the Materials Project"}, "values": {"barrier_eV": null}, "ground_state": {"method": "r²SCAN+U", "program": "dft", "energy_above_hull_meV_per_atom": 14, "magnetic_order": "antiferromagnetic", "kind_of_order_is_decided_in_this_method": false}, "notes_on_the_results": {"notes": ["No barrier is given, since the perfect crystal is unstable in the learned potential PET-OMat: relaxed from small random shifts, its atoms end up to 0.1 Å from their sites, and its energy falls by 16 meV per atom, which is too far for the search to follow hops between those sites. That rests on structures that the potential relaxed and DFT didn't.", "The remaining notes are on the crystal's structure and ground state.", "The crystal lies 14 meV per atom above another structure of this formula, a measured one (COD 1542187) in space group C2/m.", "The magnetic order is undecided, since the lowest states are too close to rank with confidence.", "The crystal comes out as a metal with its U, which suits insulators: a U favours moments, and an order of charges or orbitals that would open a gap can be missed."]}, "run_times": {"this_property": ["The learned potential PET-OMat, relaxations and nudged elastic bands for an interstitial's hops, unfinished (115 atoms): 20 s on 16 vCPUs (AMD EPYC)."]}}